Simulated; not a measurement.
{"material": "amorphous SiO₂/largely crystalline HfO₂ with an oxide layer of 75% Ti and 25% Pm", "family": "dipole layers between amorphous silica and largely crystalline hafnia", "design": {"dopant": "Ti", "codopant": "Pm", "share": 25}, "added_cations_1e14_per_cm2": {"Pm": 1.81, "Ti": 5.44}, "method": "Learned potentials made this structure. NEP89 quenched the two films, and PET-MAD relaxed them, and then, with every mass set to 25 u, melted the middle of the stack at 5000 K, held it at 3200 K for 4.5 ps, cooled it to 1400 K in 9 ps and then to 100 K, and relaxed it. r²SCAN in our DFT code at 500 eV (PAW, Γ point, dipole correction) then relaxed it for up to 12 steps, towards 0.12 eV/Å. Atoms tagged 0 stayed where the potentials put them, and those tagged 2 moved as one body. The undoped stacks' and crystalline oxides' values were calculated beforehand in our DFT code, with the same PAW files. A threshold shift is the vacuum step of a blank, which is the same stack with a layer of HfO₂, less this stack's. The learned potential is poor for open 4f shells, so it melted La in place of Pm, and only the DFT relaxation tells the two apart. There Pm is trivalent, with its 4f electrons held in the core, so their levels are left out of the gap.", "check_against_measurements": "This method missed its check: for six elements, differences between mean shifts were 0.32 V off, where 0.25 was allowed and predicting no change gives 0.44. That supports a large change's direction, and not its size. The other quantities are unchecked. No measured shift was compared for Pm. Measured with Ti alone, in other stacks: about +0.25 V for 1 nm of its oxide (Maeng et al., Applied Physics Letters 96, 082905, 2010).", "limits": "There is no silicon channel, gate metal or fixed charge, and the layer was put at the interface by hand. The potentials have no explicit long-range electrostatics. PET-MAD's energies favour large dipoles more than r²SCAN's do, so it probably exaggerates differences between layers. The slab's free faces can set its gap. The melt's height is fixed by an assumed volume for each oxide, which the added thickness mostly repeats.", "note": "This is one small glass. Its step scatters from glass to glass by 0.6 to 1.2 V, depending on the layer, so only the mean of many is a prediction. A state's shares are as our DFT code divides it among the atoms, and another division would give other shares.", "caution": "Some of these results are doubtful; see the notes after them.", "zero_of_the_shifts": "The blank only adds HfO₂ to HfO₂, which should shift nothing, yet its vacuum step lies 0.26 ± 0.05 V from that of the stack with no layer, for an unknown cause. So the zero of these shifts is unsure by about that much, and those from the blank were mostly more negative than the measured ones. This layer's mean shift is negative from the blank and positive from the stack with no layer, so the calculation doesn't show which way it moves a threshold.", "threshold_shift_of_all_cells_V": {"mean": -0.133, "standard_error": 0.073, "cells": 127, "mean_from_the_stack_with_no_layer": 0.135}, "r2SCAN": {"vacuum_step_hafnia_less_silica_eV": -1.183, "slab_gap_eV": 3.003, "highest_filled_state_shares": {"O": 0.94, "Si": 0.0, "Hf": 0.06, "Ti": 0.0, "Pm": 0.0}, "lowest_empty_state_shares": {"O": 0.2, "Si": 0.0, "Hf": 0.02, "Ti": 0.77, "Pm": 0.0}, "threshold_shift_V": -0.444, "largest_force_left_eV_per_angstrom": 0.101, "dopants": {"Pm": {"effective_coordination_number": 5.82, "oxygen_bond_angstrom": 2.41, "share_of_its_oxygens_on_Si": 0.42, "share_of_its_oxygens_on_Hf": 0.58}, "Ti": {"effective_coordination_number": 4.08, "oxygen_bond_angstrom": 1.85, "share_of_its_oxygens_on_Si": 0.43, "share_of_its_oxygens_on_Hf": 0.38}}, "Si_O_Si_bridges": 42, "oxygens_on_one_Si": 12, "O_O_bonds": 0}, "structure_from_the_learned_potentials": {"cell_angstrom": [10.5, 10.5, 29.0], "elements": "O O O Si O Si Si Si O O O O O O Si O Si Si O O O O O O Si O Si O O Si Si Si O Si O O O Si Si O O O O O O O O Si O O O Si O Si O O O O O O Si O Si O Si O Si O Si O Si O O O O O O O Hf O O O O O O Hf Hf Hf O Hf O Hf O O Hf O O O O O O O O O O Hf O O Hf O O O O Hf O Hf Hf O O O O Hf O Hf O O Hf O O O Hf Hf O O Hf Hf Hf Hf O Hf Hf O O Hf O O O Ti O O O Ti O Ti O Pm O O O O Ti O Pm O O Ti Ti", "tags": "10100011111111100111100011000101010111110011101110101110000000100111000011211211212212221111122212121121122211221111222221211221111121222221222111111111111111111111111", "positions_angstrom": [[5.617, 7.814, 13.69], [4.009, 0.845, 5.746], [1.409, 2.103, 11.81], [4.506, 9.771, 5.86], [3.148, 3.468, 6.213], [2.521, 4.906, 6.809], [2.965, 4.637, 9.663], [8.822, 3.015, 9.225], [7.612, 1.97, 12.308], [5.808, 6.823, 11.374], [0.987, 2.912, 17.955], [0.511, 5.825, 14.414], [1.515, 3.924, 9.781], [10.155, 8.864, 12.765], [6.645, 2.736, 11.272], [4.399, 2.02, 8.106], [7.486, 9.611, 6.052], [4.334, 2.02, 9.725], [3.695, 1.565, 12.966], [3.227, 1.007, 10.345], [8.019, 10.043, 11.953], [7.993, 0.663, 5.911], [10.472, 0.589, 6.295], [8.596, 8.468, 5.638], [7.448, 0.552, 13.053], [8.073, 7.499, 12.339], [9.773, 7.464, 6.194], [3.448, 8.718, 5.149], [9.188, 4.302, 8.323], [2.632, 1.078, 11.861], [3.411, 1.947, 6.808], [6.64, 6.938, 12.769], [0.634, 7.739, 5.304], [0.392, 4.348, 13.825], [2.069, 1.305, 7.466], [2.059, 10.165, 12.399], [2.099, 7.429, 12.497], [8.896, 8.732, 11.764], [0.692, 3.314, 11.048], [7.471, 3.401, 10.039], [2.666, 6.396, 6.101], [0.243, 10.16, 8.691], [9.286, 8.551, 10.208], [4.04, 3.561, 10.154], [0.471, 4.438, 12.185], [9.349, 5.873, 6.121], [5.864, 9.423, 9.999], [2.426, 7.375, 10.891], [1.236, 7.861, 9.908], [8.902, 1.745, 8.189], [5.704, 1.68, 10.488], [9.834, 4.478, 6.834], [2.93, 5.87, 10.676], [6.056, 4.306, 13.781], [9.866, 2.705, 10.4], [1.863, 9.152, 6.99], [10.144, 7.732, 7.77], [6.03, 9.548, 5.279], [9.42, 3.087, 6.029], [0.948, 4.583, 6.983], [9.185, 1.55, 6.589], [3.348, 5.159, 8.167], [5.254, 7.9, 10.333], [7.209, 9.273, 7.615], [2.166, 7.961, 5.875], [5.812, 3.7, 12.284], [10.489, 8.583, 9.125], [7.032, 5.57, 13.505], [1.078, 0.036, 7.351], [4.611, 9.432, 7.458], [5.838, 8.989, 8.413], [5.655, 7.423, 8.801], [3.417, 9.773, 17.892], [8.681, 9.513, 17.946], [1.755, 4.336, 23.798], [8.646, 6.238, 18.138], [3.124, 7.697, 19.432], [4.194, 0.827, 23.848], [9.827, 0.787, 18.464], [8.452, 4.516, 19.929], [1.79, 2.59, 21.842], [0.725, 0.776, 20.021], [1.754, 0.836, 23.795], [7.007, 7.831, 23.799], [8.448, 7.862, 20.012], [5.632, 4.331, 22.325], [0.383, 4.333, 22.323], [8.3, 6.08, 23.423], [3.536, 2.402, 18.039], [7.373, 2.669, 19.808], [3.255, 0.807, 19.935], [1.98, 5.977, 19.767], [5.866, 7.832, 20.183], [4.197, 4.329, 23.849], [5.631, 0.829, 22.326], [9.444, 0.832, 23.851], [8.446, 0.649, 19.94], [1.792, 9.581, 21.841], [6.777, 3.279, 14.867], [9.447, 4.331, 23.848], [1.704, 3.627, 14.528], [6.026, 4.294, 20.19], [9.763, 2.584, 22.033], [8.97, 1.252, 16.645], [5.955, 9.566, 18.286], [8.298, 9.579, 23.424], [9.768, 9.584, 22.035], [4.515, 2.579, 22.035], [7.311, 9.522, 19.79], [3.172, 4.448, 19.679], [7.042, 6.082, 21.84], [9.766, 6.082, 22.029], [3.011, 4.746, 16.696], [4.795, 7.9, 18.331], [5.8, 6.182, 18.158], [9.816, 4.48, 18.406], [8.297, 2.581, 23.426], [4.516, 9.578, 22.033], [7.043, 9.576, 21.842], [7.006, 4.333, 23.796], [1.756, 7.83, 23.792], [2.272, 2.882, 16.315], [1.792, 6.078, 21.836], [9.854, 7.795, 18.563], [4.544, 7.757, 16.277], [4.517, 6.079, 22.032], [0.38, 0.835, 22.325], [0.642, 7.945, 20.174], [0.693, 6.165, 18.212], [8.892, 3.958, 16.632], [2.064, 9.633, 19.673], [2.187, 2.708, 19.651], [9.448, 7.83, 23.845], [0.651, 4.325, 20.17], [0.383, 7.83, 22.32], [5.635, 7.829, 22.326], [3.047, 6.078, 23.421], [3.046, 2.581, 23.424], [4.196, 7.828, 23.849], [7.159, 6.054, 19.706], [3.048, 9.578, 23.423], [7.04, 2.58, 21.843], [7.003, 0.83, 23.796], [4.807, 0.875, 18.529], [0.834, 9.472, 17.976], [1.54, 8.544, 15.164], [3.713, 8.285, 10.608], [8.544, 2.754, 15.412], [9.652, 3.334, 14.141], [7.299, 8.672, 15.594], [5.962, 0.29, 16.043], [4.563, 1.002, 14.457], [3.744, 9.97, 15.029], [7.706, 10.332, 16.168], [6.279, 2.299, 18.131], [5.25, 4.134, 16.987], [5.919, 0.83, 20.224], [8.238, 0.658, 14.474], [5.936, 0.132, 13.472], [9.158, 2.598, 18.834], [1.31, 8.847, 13.333], [4.125, 2.317, 15.604], [2.74, 6.079, 14.874], [4.758, 4.858, 14.548], [1.606, 0.877, 16.075], [5.499, 8.853, 15.169], [2.205, 9.8, 16.381]]}, "structure_after_r2SCAN": {"cell_angstrom": [10.5, 10.5, 29.0], "elements": "O O O Si O Si Si Si O O O O O O Si O Si Si O O O O O O Si O Si O O Si Si Si O Si O O O Si Si O O O O O O O O Si O O O Si O Si O O O O O O Si O Si O Si O Si O Si O Si O O O O O O O Hf O O O O O O Hf Hf Hf O Hf O Hf O O Hf O O O O O O O O O O Hf O O Hf O O O O Hf O Hf Hf O O O O Hf O Hf O O Hf O O O Hf Hf O O Hf Hf Hf Hf O Hf Hf O O Hf O O O Ti O O O Ti O Ti O Pm O O O O Ti O Pm O O Ti Ti", "tags": "10100011111111100111100011000101010111110011101110101110000000100111000011211211212212221111122212121121122211221111222221211221111121222221222111111111111111111111111", "positions_angstrom": [[5.612, 7.946, 13.592], [4.009, 0.845, 5.746], [1.351, 2.07, 11.792], [4.506, 9.771, 5.86], [3.148, 3.468, 6.213], [2.521, 4.906, 6.809], [2.97, 4.62, 9.653], [8.796, 3.027, 9.216], [7.66, 2.161, 12.277], [5.872, 6.844, 11.347], [1.148, 3.027, 17.799], [0.592, 5.98, 14.33], [1.554, 3.84, 9.737], [10.22, 8.998, 12.696], [6.631, 2.853, 11.25], [4.399, 2.02, 8.106], [7.486, 9.611, 6.052], [4.356, 2.042, 9.726], [3.71, 1.696, 12.892], [3.232, 1.041, 10.327], [8.152, 10.261, 11.805], [7.993, 0.663, 5.911], [10.472, 0.589, 6.295], [8.596, 8.468, 5.638], [7.551, 0.706, 12.948], [8.065, 7.738, 12.371], [9.773, 7.464, 6.194], [3.448, 8.718, 5.149], [9.188, 4.302, 8.323], [2.639, 1.121, 11.84], [3.411, 1.947, 6.808], [6.677, 7.064, 12.738], [0.634, 7.739, 5.304], [0.513, 4.504, 13.73], [2.069, 1.305, 7.466], [2.182, 10.178, 12.406], [2.129, 7.443, 12.472], [8.944, 8.884, 11.717], [0.692, 3.315, 11.019], [7.427, 3.466, 9.973], [2.666, 6.396, 6.101], [0.243, 10.16, 8.691], [9.294, 8.553, 10.182], [4.086, 3.589, 10.146], [0.561, 4.519, 12.088], [9.349, 5.873, 6.121], [5.866, 9.434, 9.993], [2.432, 7.37, 10.865], [1.253, 7.872, 9.885], [8.902, 1.745, 8.189], [5.717, 1.728, 10.523], [9.834, 4.478, 6.834], [2.896, 5.855, 10.656], [6.112, 4.474, 13.754], [9.826, 2.761, 10.411], [1.863, 9.152, 6.99], [10.144, 7.732, 7.77], [6.03, 9.548, 5.279], [9.42, 3.087, 6.029], [0.948, 4.583, 6.983], [9.185, 1.55, 6.589], [3.348, 5.159, 8.167], [5.27, 7.908, 10.324], [7.209, 9.273, 7.615], [2.166, 7.961, 5.875], [5.816, 3.821, 12.281], [10.498, 8.586, 9.113], [7.124, 5.703, 13.45], [1.078, 0.036, 7.351], [4.611, 9.432, 7.458], [5.838, 8.989, 8.413], [5.655, 7.423, 8.801], [3.59, 9.988, 17.729], [8.863, 9.693, 17.772], [1.977, 4.53, 23.613], [8.824, 6.43, 17.975], [3.317, 7.882, 19.255], [4.416, 1.02, 23.663], [10.015, 0.996, 18.296], [8.645, 4.711, 19.772], [2.012, 2.783, 21.657], [0.927, 0.973, 19.851], [1.976, 1.03, 23.61], [7.228, 8.024, 23.614], [8.655, 8.054, 19.848], [5.853, 4.524, 22.14], [0.605, 4.526, 22.138], [8.521, 6.273, 23.238], [3.716, 2.599, 17.862], [7.55, 2.861, 19.621], [3.467, 1.001, 19.768], [2.186, 6.156, 19.581], [6.074, 8.012, 19.993], [4.418, 4.522, 23.664], [5.853, 1.022, 22.141], [9.666, 1.025, 23.666], [8.649, 0.832, 19.761], [2.014, 9.774, 21.656], [6.848, 3.473, 14.841], [9.669, 4.524, 23.663], [1.876, 3.843, 14.397], [6.221, 4.49, 20.007], [9.984, 2.777, 21.848], [9.052, 1.452, 16.521], [6.138, 9.737, 18.101], [8.52, 9.772, 23.239], [9.99, 9.778, 21.85], [4.736, 2.772, 21.85], [7.511, 9.708, 19.601], [3.374, 4.628, 19.512], [7.263, 6.275, 21.654], [9.988, 6.275, 21.844], [3.086, 4.917, 16.62], [4.983, 8.064, 18.171], [5.952, 6.332, 17.967], [9.996, 4.674, 18.255], [8.518, 2.774, 23.241], [4.738, 9.771, 21.848], [7.264, 9.769, 21.657], [7.228, 4.526, 23.61], [1.978, 8.023, 23.607], [2.417, 3.038, 16.162], [2.014, 6.271, 21.651], [10.044, 7.984, 18.4], [4.591, 7.926, 16.145], [4.738, 6.272, 21.848], [0.602, 1.028, 22.14], [0.849, 8.136, 19.998], [0.875, 6.352, 18.046], [9.068, 4.163, 16.496], [2.263, 9.832, 19.504], [2.384, 2.887, 19.487], [9.67, 8.023, 23.66], [0.86, 4.508, 19.986], [0.605, 8.024, 22.135], [5.856, 8.022, 22.141], [3.269, 6.272, 23.236], [3.268, 2.774, 23.239], [4.418, 8.022, 23.664], [7.346, 6.236, 19.514], [3.269, 9.771, 23.238], [7.262, 2.773, 21.658], [7.225, 1.023, 23.61], [5.007, 1.071, 18.334], [1.02, 9.664, 17.814], [1.72, 8.608, 15.106], [3.729, 8.264, 10.596], [8.643, 2.944, 15.328], [9.808, 3.448, 14.066], [7.362, 8.84, 15.464], [6.08, 0.512, 15.93], [4.686, 1.193, 14.333], [3.885, 10.156, 14.918], [7.807, 10.5, 16.045], [6.435, 2.535, 17.943], [5.297, 4.311, 16.894], [6.129, 1.026, 20.023], [8.355, 0.771, 14.357], [6.037, 0.278, 13.354], [9.335, 2.795, 18.678], [1.367, 8.872, 13.296], [4.28, 2.534, 15.46], [2.816, 6.212, 14.84], [4.842, 5.08, 14.524], [1.743, 1.033, 15.892], [5.566, 9.02, 15.046], [2.358, 9.963, 16.257]]}, "notes_on_the_results": {"known_limit": "Where our DFT code holds a lanthanide's 4f shell in the core, it uses pslibrary's PAW files with an added f projector. That projector was set by agreement with VASP, so a repeat in VASP isn't wholly independent. "}, "run_times": ["melt and quench of 2 cells with the learned potential PET-MAD, 64 runs (167 atoms): 2,032 to 8,424 s each on 4 vCPUs (AMD EPYC, Intel Xeon).", "r²SCAN relaxation in our DFT code, 128 runs (167 atoms): 123 to 1,285 s each on 16 vCPUs (AMD EPYC, Intel Xeon).", "HSE06 single point in our DFT code, 4 runs (167 atoms): 502 to 1,219 s each on 16 vCPUs (AMD EPYC, Intel Xeon)."]}